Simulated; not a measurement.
{"material": "amorphous Si₅₃Ca₄₇ oxynitride with 37% N", "nominal_atomic_percent": {"Ca": 20.51, "N": 20.85, "O": 35.5, "Si": 23.13}, "how_its_cells_were_made": "The learned potential PET-MAD-S 1.6 cooled 6 melts of about 97 atoms (starting temperature 3800 to 4200 K) at 84 to 93 K/ps, with its pressure corrected to DFT's, to 45% of their starting temperature, and then to 300 K in a few ps. VASP, in r²SCAN+rVV10 without spin, then relaxed each glass's atoms and volume at 0 K. Springs kept the hot anions from pairing. So fast a quench leaves more disorder than a real glass has, and the composition may really crystallise or unmix.", "cell": "Number 4 of 6. One cell's values scatter about the glass's.", "atoms_in_the_cell": {"Ca": 20, "N": 20, "O": 34, "Si": 22}, "structure": {"method": "A learned potential's quench, last relaxed in r²SCAN+rVV10 by our DFT code.", "cubic_cell_side_angstrom": 10.83, "positions_angstrom": {"Ca": [[3.37, 7.52, 8.75], [0.92, 6.7, 0.14], [10.49, 8.48, 8.44], [1.04, 8.47, 3.76], [6.94, 5.85, 4.88], [5.64, 9.8, 6.9], [8.32, 0.47, 8.48], [9.18, 3.79, 7.14], [2.78, 3.69, 9.26], [4.02, 6.61, 3.66], [8.72, 7.4, 1.41], [2.03, 4.09, 1.91], [8.41, 0.25, 1.8], [10.28, 1.94, 3.95], [3.47, 9.15, 1.05], [3.3, 0.27, 9.3], [6.52, 4.77, 9.91], [5.9, 1.82, 5.02], [9.62, 3.45, 0.34], [2.56, 1.95, 6.12]], "N": [[0.32, 5.55, 6.08], [4.89, 6.39, 10.15], [4.62, 3.21, 6.72], [4.37, 4.84, 1.88], [2.84, 5.39, 7.53], [0.9, 0.43, 10.47], [2.25, 1.7, 1.95], [9.19, 6.02, 4.03], [8.36, 9.12, 3.32], [9.48, 10.72, 5.33], [8.56, 6.35, 6.84], [4.66, 0.63, 0.61], [7.09, 0.6, 10.54], [5.3, 9.12, 10.02], [6.41, 3.14, 0.79], [0.41, 4.07, 3.64], [10.66, 10.76, 7.98], [10.22, 5.61, 1.36], [4.92, 2.34, 9.34], [3.33, 8.73, 4.87]], "O": [[3.74, 10.54, 2.86], [4.13, 0.49, 5.38], [1.79, 6.36, 3.95], [6.15, 7.4, 3.25], [3.45, 9.58, 7.54], [6.43, 9.54, 1.64], [9.96, 2.27, 9.02], [8.16, 3.4, 5.18], [7.44, 7.02, 10.41], [1.68, 7.81, 6.95], [4.73, 2.25, 2.83], [6.33, 1.11, 7.24], [1.97, 8.85, 10.1], [1.36, 10.2, 5.81], [2.63, 4.16, 5.2], [10.08, 8.12, 5.39], [1.23, 9.41, 1.72], [6.41, 4.01, 3.42], [0.96, 3.04, 0.13], [7.13, 3.45, 8.16], [4.81, 5.73, 5.57], [2.59, 5.27, 10.78], [0.34, 1.79, 5.98], [7.5, 8.61, 5.87], [5.82, 9.87, 4.22], [3.26, 7.15, 1.52], [8.34, 8.96, 8.23], [7.63, 1.6, 3.38], [10.31, 1.47, 1.66], [1.86, 1.79, 8.39], [6.23, 7.52, 8.04], [8.92, 3.7, 2.59], [10.23, 8.77, 10.76], [0.59, 6.37, 8.73]], "Si": [[6.7, 8.9, 3.18], [8.85, 9.23, 4.95], [9.98, 5.01, 2.92], [0.94, 1.6, 0.92], [9.72, 6.47, 5.55], [1.28, 5.02, 4.7], [5.84, 1.84, 10.69], [5.46, 3.61, 2.1], [3.92, 5.92, 0.65], [1.36, 6.15, 7.33], [6.06, 7.59, 9.79], [10.78, 0.23, 6.32], [4.17, 10.08, 4.35], [0.4, 1.2, 8.93], [5.75, 2.58, 7.86], [0.77, 9.61, 0.17], [7.75, 7.75, 7.33], [7.82, 3.17, 3.62], [3.85, 4.69, 6.32], [2.49, 9.1, 6.3], [3.79, 1.15, 2.03], [5.96, 10.27, 0.22]]}}, "density": {"method": "The volume that VASP's r²SCAN+rVV10 gave after the learned potential's quench.", "known_error": "It was 4% from the measured density (root mean square) in 45 oxide glasses and dense films.", "g_per_cm3": 2.93}, "thermal_conductivity": {"method": "Calculated by the harmonic theory of Allen and Feldman, in r²SCAN+rVV10 without spin, by our plane-wave PAW DFT code. That relaxed the cell's atoms again at its volume, to 0.003 eV/Å, and found its force constants by perturbation theory, at 500 eV and Γ. They were interpolated to 4×4×4 wavevectors, with the long-ranged forces of the Born charges. A mode's diffusivity sums its couplings to the others by the heat flux, and we gave that sum's delta function a Gaussian's standard deviation of 1.4 meV, which is four spacings of the lower half of the modes. The modes have Bose–Einstein statistics, and the structure is frozen at every temperature. Anharmonicity, the long free paths of sound waves, any electrons' heat and a film's interfaces are left out.", "known_error": "It usually reads low, and it failed its check on films. For about 55 bulk oxide glasses at room temperature, it gave a median 0.8 of the measured value, and 0.65 to 1.1 for eight in ten. About a quarter of those were measured as diffusivities, which we multiplied by our own heat capacities. For 19 oxide and nitride films the median was 0.8 too, but that range was 0.5 to 1.6, and it predicted the changes between one laboratory's films no better than assuming none. In–Zn and In–Ga–Zn oxides read 0.45 to 0.75, and no oxide of Hf or Zr could be checked. Other temperatures are nearly unchecked, and the cold values can be much lower still, as Si₃N₄'s was at 100 K.", "at_300_k_w_per_m_k": 0.945, "along_x_y_and_z_at_300_k_w_per_m_k": [0.933, 0.951, 0.95], "by_temperature_w_per_m_k": {"100 K": 0.486, "150 K": 0.672, "200 K": 0.796, "250 K": 0.882, "300 K": 0.945, "400 K": 1.03, "500 K": 1.08, "600 K": 1.11}}, "dielectric_response": {"method": "Perturbation theory in r²SCAN+rVV10 by our DFT code, on a shifted 2×2×2 mesh, with the ions' part from the harmonic modes at Γ. One soft mode can dominate that part in a cell.", "known_error": "These weren't themselves checked against measurements. In 356 oxide cells both constants were a median 2% above those of a method in VASP, whose static constant erred by about 25% against measured oxides. That one was 1.6 to 1.8 times too high for five of nine films with much La or Zr, and only 0.4 to 0.6 of the four highest measured constants, those of Nb₂O₅, SrTa₂O₆, LaLuO₃ and a bismuth borate.", "electronic_dielectric_constant": 3.27, "static_dielectric_constant": 10.8, "mean_born_charges_e": {"Ca": 2.38, "N": -2.3, "O": -1.99, "Si": 3.0}}, "run_times": ["r²SCAN+rVV10 relaxation, perturbation theory with a field and Allen–Feldman sums in our DFT code (96 atoms): 433 s on 16 vCPUs (AMD EPYC)."]}